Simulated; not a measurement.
{"formula": "Ca4YIn5", "space_group": "P4/mmm", "property": "optical response and colour of a metal", "method": {"name": "r²SCAN", "program": "dft", "known_error": "In our tests on 21 metals, its reflectance near 633 nm missed the measured one by 4 percentage points in the median, but by 19 to 28 in copper, TiN and AuAl₂, and in an earlier test by 38 in VN."}, "notes": ["The spectrum is that of independent particles, without local fields or spin–orbit coupling. The free electrons' damping isn't calculated, but taken as 0.1 eV. The transitions between bands are smeared by 0.1 eV, and their lifetimes, which would smooth peaks and dips, are left out.", "A reflectance is a flat surface's at normal incidence, and the colour is that of its mirror reflection in daylight. They and ε are means over polarisations. The film is free-standing and has that mean ε, and the sunlight is AM1.5G. The sphere is far smaller than the wavelength, and a value for a range is a mean over photon energy. The dip is the lowest clear local minimum from 390 to 750 nm, and its place is only rough.", "The lowest plasmon is taken as the first energy at which ε₁ rises through zero with an ε₂ under 2, or under 5 if that zero is sharp. The strongest peak of energy loss can lie far higher. Over 8 eV ε₁ often grazes zero, so the plasmon can be many eV wide, and another zero could have counted. Its energy hasn't been tested against measurement."], "values": {"unscreened_plasma_energy_of_free_electrons_eV": 5.02, "least_unscreened_plasma_energy_over_polarisations_eV": 4.46, "polarisation_of_plasmon_and_onset": "across c", "lowest_plasmon_eV": 11.57, "interband_onset_eV": null, "reflectance_percent": {"450 nm": 59, "550 nm": 62, "633 nm": 60, "650 nm": 59}, "permittivity_at_633_nm": {"ε1": -6.1, "ε2": 20}, "dip_in_reflectance": {"wavelength_nm": 700, "reflectance_percent": 58}, "interband_ε2": {"0.5 eV": 38, "0.75 eV": 20, "1 eV": 17, "1.25 eV": 19, "1.5 eV": 20, "2 eV": 19, "3 eV": 8.7, "5 eV": 5.2}, "plasmonic_quality_−ε1/ε2_at_633_nm": 0.31, "colour_CIELAB": {"L*": 82, "a*": -1, "b*": 2, "C*": 2}, "sunlight_absorbed_by_an_opaque_piece_percent": 36, "daylight_through_a_10_nm_film_percent": 26, "width_of_hyperbolic_range_eV": 0.0, "absorption_of_a_small_sphere_in_water_um2_per_um3": {"400 to 700 nm": 19, "700 to 1350 nm": 6.7}, "mean_interband_ε2_from_800_to_2500_nm": 21}, "structure": {"cell": {"a": 3.817, "c": 19.151}, "sites": [["Ca", "2g", 0, 0, 0.1976], ["Ca", "2g", 0, 0, 0.3988], ["Y", "1a", 0, 0, 0], ["In", "1d", 0.5, 0.5, 0.5], ["In", "2h", 0.5, 0.5, 0.0952], ["In", "2h", 0.5, 0.5, 0.2976]], "relaxed_in": "r²SCAN", "starting_structure": "a calculated one from the Alexandria database"}, "ground_state": {"method": "r²SCAN", "program": "dft", "energy_above_hull_meV_per_atom": 7, "magnetic_order": "none"}, "notes_on_the_results": {"notes": ["The free electrons' plasma energy is 5.02 eV (5.3 across c and 4.5 along c). The plasmon is given for light polarised across c, where the crystal conducts best. With the transitions between bands, the lowest plasmon lies at 11.57 eV, where that polarisation's ε₁ rises through zero and ε₂, with the free electrons' part, is 0.20.", "Up to 8 eV, the mean ε₂ of the transitions between bands has local peaks of 5.3 at 5.0 eV and 2.7 at 7.5 eV. For light polarised across c, the ε₂ of the transitions between bands is already over 1 at 0.3 eV, the lowest energy that is looked at, so no onset is given. A clear window, in which it stays under 1 just above the plasmon, is looked for only where the plasmon lies under 5 eV.", "The absorption of a small sphere of it in water has no strong, clear peak between 0.5 and 5 eV, but rises to 90 μm² per μm³ by 5 eV. The sphere's plasmon needs ε₁ near −3.5 and a small ε₂."]}, "run_times": {"this_property": ["r²SCAN single point with independent-particle optics (10 atoms, 256 k-points, 128-point k-mesh for the optics, 164 bands, k·p interpolation between the k-points): 1.9 min on 4 vCPUs (AMD EPYC)."]}}